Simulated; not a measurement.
{"formula": "Ba2P2Se6", "space_group": "P2_1/c", "property": "point defect", "of": {"defect": "Cl on Se's site", "site": ["Se", "4e", 0.1455, 0.2022, 0.9633]}, "method": {"name": "r²SCAN+rVV10 supercell at one k-point, searched from several starting structures in PBEsol, corrected for its size, and set against HSE06's band edges", "program": "VASP 6.6.1, with our DFT code for the band edges and the permittivity, and pydefect 0.10.1 for the correction", "known_error": "Twenty donors' levels were 0.15 eV from measured ones on average, but the seven deeper than 0.1 eV were 0.4 off and the worst 1.4, and localised holes were up to 0.8 eV too deep; formation energies were 0.5 eV off for Schottky and Frenkel pairs, nearly all in halides, and a like calculation of neutral oxygen vacancies was 0.8 eV off."}, "notes": ["The remaining notes are on the crystal's structure and ground state.", "The gap in r²SCAN+rVV10 is typically 20 to 30% too narrow, by our tests."], "caution": "Some of these results are doubtful; see the notes after them.", "structure": {"cell": {"a": 7.045, "b": 7.857, "c": 12.437, "beta": 123.68}, "sites": [["Ba", "4e", 0.2099, 0.0921, 0.2499], ["P", "4e", 0.1049, 0.6117, 0.0598], ["Se", "4e", 0.1455, 0.2022, 0.9633], ["Se", "4e", 0.2839, 0.7063, 0.9734], ["Se", "4e", 0.3257, 0.5175, 0.2571]], "relaxed_in": "r²SCAN+rVV10", "starting_structure": "a measured one from the Crystallography Open Database"}, "values": {"host_band_gap_eV": 3.13, "stable_charges": [1, 0, -1], "transition_levels": [{"charges": "+1/0", "above_valence_band_eV": null, "below_conduction_band_eV": null}, {"charges": "0/-1", "above_valence_band_eV": 1.53, "below_conduction_band_eV": 1.6, "kind": "hole localised at the defect"}], "formation_energy_with_fermi_level_at_valence_band_top_eV": {"+1": -0.01, "0": 1.3, "-1": 2.83}, "formation_energy_with_fermi_level_in_mid_gap_eV": 1.26, "growth_for_these_energies": {"favours_the_defect": "most", "chemical_potentials_from_elements_at_0_K_eV": {"Cl": -1.61, "Se": -0.02}, "in_equilibrium_with": ["solid PSe from the Materials Project", "solid BaCl₂ from the Materials Project"]}, "unpaired_electrons": {"+1": 0, "0": 1, "-1": 0}}, "ground_state": {"method": "r²SCAN+rVV10", "program": "our DFT code", "energy_above_hull_meV_per_atom": 0, "magnetic_order": "none"}, "notes_on_the_results": {"notes": ["Charges from +1 to −1 were calculated, in a supercell of 60 atoms whose images lie 10.6 Å apart. There, at one mean-value k-point, away from Γ, VASP relaxed twelve defect structures with PBEsol, and then, with r²SCAN+rVV10, the best at each charge that the defect held. A relaxation stops, often at its first step in the second functional, once it is predicted to gain under 4 meV more in the first or 8 meV in the second, and that gain is counted. One that runs out of steps may have up to 50 meV left. The size correction (after Kumagai and Oba) uses a static permittivity of 8.8 to 10.3 by axis. Of three sites it is on the one that is lowest at a charge of +1, by 0.02 and 0.07 eV in PBEsol. Its other charges were started only there, and on another site its levels may differ.", "Aligned by the mean electrostatic potential, HSE06's valence-band top lies 0.33 eV below r²SCAN+rVV10's, and its conduction-band bottom 0.26 eV above r²SCAN+rVV10's, whose gap is 2.54 eV with the supercell's settings. Unless it is said below, a deep level stays put while those edges move, so its depth changes by that edge's shift.", "The level (+1/0) isn't settled, since if the localised hole comes out too deep, it comes out too near the valence band. The crossing (+1/−1) doesn't depend on that, and lies 1.42 eV above the valence-band top. At the level (0/−1) the hole is localised on and around one P (one with 1 P and 2 Se neighbours). Its energy is taken from the orbital that it empties, in the distorted cell with that orbital filled, since r²SCAN would spread it out, and moves with the valence-band top from r²SCAN to HSE06. In our tests holes that spread this far over their neighbours came out 0.2 to 0.3 eV too deep in a cell of the usual size.", "At a charge of +1, it has 1 P at 2.18 Å, where Se had 1 P at 2.18 Å. At a charge of −1, it has 3 Ba at 3.07 to 3.23 Å, 1 P at 3.14 Å and 4 Se at 3.30 to 3.54 Å, where Se had 1 P at 2.18 Å, 1 Ba at 3.35 Å and 1 Se at 3.71 Å, and lies 0.9 Å off the site. At a charge of 0 the defect has the localised hole. 34% of its orbital is on one P, with 34% in all on three Se and 15% on one Cl nearby. The P's bond to P, of 2.19 Å, lengthens by 0.02 Å, and its 2 bonds to Se, of 2.22 to 2.25 Å, shorten by 0.07 Å. The P moves 0.25 Å relative to those neighbours. Of the atoms that hold it, one Cl and one Se close from 4.85 to 4.25 Å.", "The following capture's numbers are only for information, and aren't settled, since the carrier is loosely trapped, and in GaN such a one's emission came out 0.8 eV too low. At a charge of 0 the defect can capture an electron from the conduction-band bottom, which frees 1.60 eV. The atoms then move, by 6.8 amu^½ Å in mass-weighted distance, and give 0.71 eV to phonons, so the emission peaks at 0.89 eV. Of that relaxation, 0.10 eV is the correction for the cell's size, mostly for the ions' polarisation beyond it. The motion and its forces are only those within the cell. By the forces that set off that motion, the phonons' mean energy is 26 meV, and so the Huang–Rhys factor is 27. That makes the band 0.32 eV wide at half its height in the cold, and 0.47 eV at 300 K. The two states' parabolas cross 0.28 eV up, which is the classical barrier to capture without light. Any error in HSE06's gap passes into these energies.", "These numbers aren't settled, and are only for information. Counted from the valence-band top, the runs put the level (+1/0) at 1.31 eV.", "Cl₂ is taken as no richer than at 1000 K and 1 bar, and all else is at 0 K. With the Fermi level less than 0.01 eV above the valence-band top, or less than 0.30 eV below the conduction-band bottom, its energy is below zero, so it would form until it had pushed the Fermi level back.", "The charge 0 is stable by only 0.11 eV, which is within this method's error, so it may not be stable at all. Only the nearest neighbours are listed, so longer bonds may be left out. HSE06 often makes so wide a gap too narrow, by a few tenths of an eV or, in the widest, by over 2 eV, so levels may lie further from one edge or both than is given, and one just inside the true gap may be missed. The edges' error also passes into the formation energies of charged states, and of those with a shallow or localised carrier.", "The remaining notes are on the crystal's structure and ground state.", "Learned potentials relaxed some other structures of this formula and put them higher, and DFT didn't calculate them, so one may still be lower."]}, "run_times": {"this_property": ["Our DFT code, r²SCAN single point, 2 runs (20 atoms): 11 s (24 k-points) and 58 s (72 k-points) on 4 vCPUs (Intel Xeon).", "Our DFT code, r²SCAN single point with band energies, 2 runs (20 atoms, 24 k-points): 19 s (bands at 65 k-points) and 27 s (bands at 55 k-points) on 16 vCPUs (AMD EPYC).", "Our DFT code, r²SCAN single point with band energies, 2 runs (20 atoms): 26 s (24 k-points, bands at 15 k-points) and 27 s (36 k-points, bands at 4 k-points) on 4 vCPUs.", "Our DFT code, HSE06 single point with band energies (20 atoms, 24 k-points, bands at 3 k-points): 3.5 min on 32 vCPUs (AMD EPYC).", "Our DFT code, r²SCAN DFPT Γ-point phonons, permittivity and Born charges with their ground state (20 atoms, 36 k-points, further k-points of its own for the field's response): 2.4 min on 16 vCPUs (AMD EPYC).", "pydefect, finite-size charge corrections, 38 runs: 2 to 6 s each on 4 vCPUs, summing to 2.0 min.", "Its runs, timed or not, include those on the perfect crystal, and any on an element, but not those behind its hull of competing phases."]}}